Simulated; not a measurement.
{"formula": "La2YAg2Al7", "space_group": "R-3m", "property": "Bader charges", "method": {"name": "r²SCAN, with Bader's analysis of the density", "program": "our DFT code", "known_error": "In our tests on over 100 crystals, our DFT code's and VASP's mean charges of an element differed by 0.01 e in the median, and by about 0.3 e at most, in perchlorates, where our DFT code's match a calculation with all the electrons."}, "notes": ["Sites are numbered by element in the order of the structure's list, and are given only where an element's atoms differ by 0.05 e or more.", "A Bader charge is not an oxidation state: in a salt it's usually smaller, and in an alloy it also counts how the atoms share the space.", "Our own script averages the atoms' charges, and gives any maximum of the density on a bond between two like atoms of a non-metal or metalloid to those atoms.", "Electrons between the atoms, as in an electride, count as an atom's unless the density has a maximum there."], "values": {"mean_charges_e": {"La": 1.09, "Y": 1.66, "Ag": -1.58, "Al": -0.1}, "charges_of_unlike_sites_e": {"Al1": -0.31, "Al2": -0.06}, "mean_basin_volumes_Å3": {"La": 23.1, "Y": 17.8, "Ag": 25.6, "Al": 18.8}}, "structure": {"cell": {"a": 5.638, "c": 26.882}, "sites": [["La", "6c", 0, 0, 0.1428], ["Y", "3a", 0, 0, 0], ["Ag", "6c", 0, 0, 0.3359], ["Al", "3b", 0, 0, 0.5], ["Al", "18h", 0.1634, 0.8366, 0.253]], "relaxed_in": "r²SCAN", "starting_structure": "a calculated one from the Open Quantum Materials Database"}, "ground_state": {"method": "r²SCAN", "program": "our DFT code", "energy_above_hull_meV_per_atom": 50, "magnetic_order": "none"}, "run_times": {"this_property": ["Our DFT code, r²SCAN single point with Bader charges (12 atoms, 392 k-points): 45 s on 4 vCPUs (AMD EPYC)."]}}